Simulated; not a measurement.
{"formula": "Ru3Al2Sn", "space_group": "P4/mmm", "property": "orbital make-up of the electronic states", "method": {"name": "r²SCAN, with Löwdin's projections of the states", "program": "our DFT code", "known_error": "In our tests on 61 crystals, our DFT code and VASP agreed within 0.05 eV on a centre and 1 point on a share nine times in ten, but another choice of orbitals often changes a share by 10 to 60% of itself, and typically moves a centre by 0.1 eV, or by 0.3 for an early metal's d and 0.7 for a metal's p."}, "notes": ["Our DFT code projects the states on free atoms' orbitals, made orthogonal by Löwdin's method, and our own script averages over energy, so counts and shares are approximate.", "A shell's centre is the mean energy of the middle 80% of its filled states, over all its element's atoms, and its marks are the means around their 10% and 90% points. Its count includes its share of the bonds, so a formally empty shell has one too.", "Energies are from the Fermi level, and states are counted down to −12 eV, or −17 for Al 3p, Sn 5s and Sn 5p. A shell may have gaps between its marks, so its centre is a mean and needn't be a level. Weight in a distant band can pull a mark far out, and the centre too.", "Densities of states are of both spins, and are converged to about 5%, except beside narrow peaks and in dips. Those at the Fermi level are averaged over about 0.1 eV, so beside a steep edge they take in its tail.", "The rest of the states lies in shells that aren't named, such as most elements' outer s, or in no orbital, as between the atoms. Most metals' empty p shells aren't projected on, so their neighbours' counts and shares take in part of that weight.", "These states are calculated without spin–orbit coupling, which would split Sn 5p."], "values": {"filled_shells": {"Ru 4d": {"electrons_per_atom": 7.6, "centre_eV": -2.09, "lower_mark_eV": -4.8, "upper_mark_eV": -0.5}, "Al 3p": {"electrons_per_atom": 2.0, "centre_eV": -3.66, "lower_mark_eV": -7.1, "upper_mark_eV": -1.0}, "Sn 5s": {"electrons_per_atom": 1.1, "centre_eV": -8.9, "lower_mark_eV": -11.1, "upper_mark_eV": -5.6}, "Sn 5p": {"electrons_per_atom": 2.4, "centre_eV": -4.54, "lower_mark_eV": -8.3, "upper_mark_eV": -1.5}}, "states_at_the_fermi_level_per_eV_per_atom": 0.7, "mean_states_per_eV_per_atom_in_ranges_from_the_fermi_level": {"−1.5 to 0 eV": 1.2, "−0.3 to 0 eV": 0.85, "0 to 0.3 eV": 0.4, "0 to 1.5 eV": 0.23}, "shares_at_the_fermi_level_percent": {"Ru 4d": 87, "Al 3p": 6, "Sn 5p": 3, "the rest": 4}, "states_at_the_fermi_level_per_eV_per_atom_of_its_element": {"Ru 4d": 1.21, "Al 3p": 0.13, "Sn 5s": 0.009, "Sn 5p": 0.11}}, "structure": {"cell": {"a": 3.063, "c": 9.139}, "sites": [["Ru", "1a", 0, 0, 0], ["Ru", "2g", 0, 0, 0.3225], ["Al", "2h", 0.5, 0.5, 0.1569], ["Sn", "1d", 0.5, 0.5, 0.5]], "relaxed_in": "r²SCAN", "starting_structure": "a calculated one from the Alexandria database"}, "ground_state": {"method": "r²SCAN", "program": "our DFT code", "energy_above_hull_meV_per_atom": 29, "magnetic_order": "none"}, "notes_on_the_results": {"notes": ["Within 1.5 eV of the Fermi level the density of states, per eV and atom and averaged over about 0.1 eV, is highest (1.60) at −0.95 eV. It stays above half of that from −2.18 to −0.03 eV, which reaches beyond those 1.5 eV. Within 1.5 eV of the Fermi level it is lowest (0.14) at +1.15 eV."]}, "run_times": {"this_property": ["Our DFT code, r²SCAN single point with density of states (6 atoms, 576 k-points, 3,528-point k-mesh for the density of states): 22 s on 4 vCPUs (AMD EPYC)."]}}